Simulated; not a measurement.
{"formula": "Cu6MgS6", "space_group": "R-3m", "property": "relaxed structure and formation energy", "method": {"name": "r²SCAN", "program": "dft", "known_error": "On compounds other than oxides and halides in our tests, it missed measured formation enthalpies by 0.06 eV per atom and volumes by 1.6% on average. Its competing phases and elements may have used any of our builds. Put on one zero, their energies agreed within 0.13 meV per atom in nine of ten, but about one magnetic run in fifty ended in another state."}, "notes": ["The hull is built from a list of measured and predicted phases of these elements, in the same method. Most of those were relaxed by a learned potential and then loosely by DFT, which in a few left the potential's cell as it was.", "In our tests the cohesive energies of 22 transition metals missed by 0.4 eV per atom on average, and a compound carries its elements' errors in proportion.", "The states at the Fermi level are averaged over about 0.1 eV.", "A label such as Cu1 counts that element's sites, in the structure's order.", "The formation energy is relative to fcc Cu, hcp Mg and orthorhombic S₈."], "caution": "Some of these results are doubtful; see the notes after them.", "values": {"formation_energy_eV_per_atom": -0.465, "energy_above_hull_meV_per_atom": 31, "cohesive_energy_eV_per_atom": 3.76, "band_gap_eV": 0.0, "states_at_fermi_level_per_eV_per_atom": 0.38, "unenhanced_sommerfeld_coefficient_mJ_per_K2_per_mol_of_atoms": 0.89, "density_g_per_cm3": 4.63, "volume_Å3_per_atom": 16.51, "magnetic_order": "none", "dimensions_of_bonding": 3, "is_polar": false, "nearest_neighbours_Å": {"S–S": 2.1, "Cu–S": 2.17, "Mg–S": 2.65}, "neighbours": {"Cu1": "3 S at 2.17 Å and 3 Cu at 3.01 Å [CuS₃ trigonal plane]", "Cu2": "4 S (3 at 2.28 and 1 at 2.31 Å) [CuS₄ tetrahedron]", "Cu3": "4 S (1 at 2.32 and 3 at 2.35 Å) and 3 Cu at 3.01 Å [CuS₄ tetrahedron, angles 106 to 113°]", "Mg": "6 S at 2.65 Å [MgS₆ octahedron]", "S1": "5 Cu (3 at 2.17, 1 at 2.31 and 1 at 2.32 Å)", "S2": "3 Cu at 2.35 Å and 3 Mg at 2.65 Å", "S3": "1 S at 2.10 Å and 3 Cu at 2.28 Å"}, "shortest_distances_of_other_pairs_Å": {"Cu–Mg": 3.26, "Mg–Mg": 3.75}, "lowest_mixture_of_other_formulas": [{"formula": "CuS", "space_group": "R-3m", "share_of_atoms": 0.462, "formation_energy_eV_per_atom": -0.293, "structure_is_from": "our own calculations"}, {"formula": "Cu3S2", "space_group": "P-42_1m", "share_of_atoms": 0.385, "formation_energy_eV_per_atom": -0.267, "structure_is_by_analogy": true}, {"formula": "MgS", "space_group": "Fm-3m", "share_of_atoms": 0.154, "formation_energy_eV_per_atom": -1.677, "structure_is_from": "the Materials Project"}], "energy_above_that_mixture_meV_per_atom": 31}, "structure": {"cell": {"a": 3.746, "c": 52.981}, "sites": [["Cu", "6c", 0, 0, 0.0856], ["Cu", "6c", 0, 0, 0.1998], ["Cu", "6c", 0, 0, 0.2874], ["Mg", "3a", 0, 0, 0], ["S", "6c", 0, 0, 0.2435], ["S", "6c", 0, 0, 0.3621], ["S", "6c", 0, 0, 0.4802]], "relaxed_in": "r²SCAN", "before_relaxation": {"source": "a calculated one from the Materials Project", "space_group": "Cm", "cell": {"a": 6.506, "b": 3.758, "c": 18.023, "beta": 90.49}, "sites": [["Cu", "2a", 0, 0, 0], ["Cu", "2a", 0.0012, 0, 0.2592], ["Cu", "2a", 0.0024, 0, 0.5997], ["Cu", "2a", 0.3355, 0, 0.1111], ["Cu", "2a", 0.3367, 0, 0.4556], ["Cu", "2a", 0.3383, 0, 0.7136], ["Mg", "2a", 0.006, 0, 0.85], ["S", "2a", 0.0025, 0, 0.1308], ["S", "2a", 0.3356, 0, 0.5843], ["S", "2a", 0.6653, 0, 0.9495], ["S", "2a", 0.6684, 0, 0.2989], ["S", "2a", 0.6695, 0, 0.4159], ["S", "2a", 0.6738, 0, 0.7644]]}}, "notes_on_the_results": {"notes": ["DFT reaches this structure both by itself and after a learned potential has taken the relaxation's first steps. No distortion of lower symmetry was looked for, except any that an order of spins or orbitals brings, so the crystal may be unstable against one.", "The crystal's relaxation began in space group Cm with 13 atoms in the primitive cell, and ended within 0.03 Å of the higher symmetry of space group R-3m.", "Through its 3 S, Cu1 shares corners with 12 Cu (Cu–S–Cu 84 to 119°). Through its 4 S, Cu2 shares corners with 10 Cu (Cu–S–Cu 96 to 180°). Through its 4 S, Cu3 shares edges with 3 Mg, and corners with 10 Cu (Cu–S–Cu 84 to 180°) and 3 Mg. Through its 6 S, Mg shares edges with 6 Cu and 6 Mg, and corners with 6 Cu.", "The CuS in the mixture lies 8 meV per atom below a measured form, which is in space group P6_3/mmc (COD 9009723).", "Learned potentials relaxed some other structures of this formula and put them higher, and DFT didn't calculate them, so one may still be lower.", "No lower state came from starting with parallel spins."]}, "run_times": {"relaxation_and_ground_state": ["The learned potential PET-MAD, first guess at the structure, which DFT may not use (13 atoms): 19 s on 4 vCPUs (AMD EPYC).", "r²SCAN single point, 3 runs (13 atoms): from 14 s (36 k-points, spin-polarised) to 35 s (168 k-points, light settings) on 4 vCPUs, summing to 64 s.", "r²SCAN single point (13 atoms, 168 k-points, spin-polarised, light settings): 3 s on one H100 GPU.", "r²SCAN single point (13 atoms, 168 k-points, spin-polarised, light settings): 15 s on 16 vCPUs (AMD EPYC).", "r²SCAN relaxation, 2 runs (13 atoms): 20 s (60 k-points, 9 steps) and 38 s (200 k-points, 8 steps) on 16 vCPUs (Intel Xeon).", "r²SCAN relaxation (13 atoms, 100 k-points, 2 steps): 26 s on 4 vCPUs (Intel Xeon Platinum 8488C).", "r²SCAN relaxation (13 atoms, 432 k-points, 4 steps): 4 s on one H100 GPU.", "r²SCAN single point with band energies (13 atoms, 216 k-points, bands at 282 k-points): 25 s on 16 vCPUs (AMD EPYC).", "Together these used 33 vCPU-minutes and 7 s of an H100."]}}